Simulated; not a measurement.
{"formula": "Ba5P2OS", "space_group": "Cmc2_1", "property": "band gap under pressure", "method": {"name": "r²SCAN+rVV10, from cells of slightly less and more volume with the shape and atoms relaxed, at 0 K", "program": "dft", "known_error": "In our tests of r²SCAN on nine mostly stiff crystals without moments, the gap's dE/d ln V was on average 1.0 eV from the measured one and its dE/dP 7 meV per GPa, though a soft crystal's error per GPa can be many times that."}, "caution": "The crystal's structure or ground state is in some doubt; see the notes after the results.", "values": {"gap_slope_with_pressure_meV_per_GPa": -30.4, "gap_slope_with_log_volume_eV": 1.03, "least_direct_gap_slope_with_log_volume_eV": 1.03, "hydrostatic_bulk_modulus_GPa": 34.0}, "structure": {"cell": {"a": 4.618, "b": 18.741, "c": 12.985}, "sites": [["Ba", "4a", 0, 0.0063, 0], ["Ba", "4a", 0, 0.1347, 0.2245], ["Ba", "4a", 0, 0.1723, 0.5819], ["Ba", "4a", 0, 0.2116, 0.9023], ["Ba", "4a", 0, 0.4626, 0.2554], ["P", "4a", 0, 0.3711, 0.5361], ["P", "4a", 0, 0.3881, 0.9124], ["O", "4a", 0, 0.041, 0.6771], ["S", "4a", 0, 0.2964, 0.2358]], "relaxed_in": "r²SCAN+rVV10", "starting_structure": "a calculated one from the Alexandria database"}, "ground_state": {"method": "r²SCAN+rVV10", "program": "dft", "energy_above_hull_meV_per_atom": 49, "band_gap_eV": 0.85, "magnetic_order": "none"}, "notes_on_the_results": {"notes": ["With 2% less and more volume (steps of 0.02 in ln V), and the shape and atoms relaxed, the pressure changes by +0.72 and −0.64 GPa, which is a bulk modulus of 34.0 GPa. Each 1% of volume changes a by 0.11%, b by 0.30% and c by 0.59%.", "The r²SCAN+rVV10 gap changes by −22 meV when squeezed and by +19 meV when stretched, so dE/d ln V is 1.03 eV and dE/dP is −30.4 meV per GPa.", "The gap stays direct, so the least direct gap has nearly the same slope.", "The remaining notes are on the crystal's structure and ground state.", "At its size, the gap in r²SCAN+rVV10 is typically 20 to 40% too narrow, by our tests, and can be under half the real one."]}, "run_times": {"this_property": ["r²SCAN+rVV10 relaxation in a fixed cell, 8 runs (18 atoms, 80 k-points): from 18 s (1 step) to 53 s (3 steps) on 16 vCPUs, summing to 4.6 min.", "r²SCAN+rVV10 single point with band energies, 3 runs (18 atoms, 80 k-points, bands at 21 k-points): 11 to 43 s each on 16 vCPUs, summing to 66 s.", "Together these used 91 vCPU-minutes."]}}